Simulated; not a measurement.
{"formula": "LiGeBO4", "space_group": "I-4", "property": "point defect", "of": {"defect": "Ge vacancy"}, "method": {"name": "HSE06 supercell at one k-point, with the atoms held where r²SCAN left them after a search in PBEsol, and corrected for its size", "program": "VASP 6.6.1, with our DFT code for the band gap and the permittivities, and pydefect 0.10.1 for the correction", "known_error": "This sort of defect wasn't checked systematically, but donors' levels deeper than 0.1 eV were 0.3 eV from measured ones on average, and anion vacancies' 0.5 eV; it binds localised holes less deeply than our study in r²SCAN, by up to 2 eV in the widest gaps."}, "notes": ["Charges from +4 to −4 were calculated, in a supercell of 91 atoms whose images lie 10.1 Å apart. There, at one mean-value k-point, away from Γ, VASP relaxed 62 defect structures with PBEsol, and then, with r²SCAN, the best at each charge that the defect held. A relaxation stops, often at its first step in the second functional, once it is predicted to gain under 4 meV more in the first or 8 meV in the second, and that gain is counted. One that runs out of steps may have up to 50 meV left. The size correction (after Kumagai and Oba) uses a static permittivity of 6.0 to 6.9 by axis.", "Only the nearest neighbours are listed, so longer bonds may be left out.", "The remaining notes are on the crystal's structure and ground state.", "The gap in r²SCAN is typically 20 to 30% too narrow, by our tests."], "caution": "Some of these results are doubtful; see the notes after them.", "structure": {"cell": {"a": 4.496, "c": 6.909}, "sites": [["Li", "2a", 0, 0, 0], ["Ge", "2b", 0, 0, 0.5], ["B", "2c", 0, 0.5, 0.25], ["O", "8g", 0.1706, 0.287, 0.3679]], "relaxed_in": "r²SCAN", "starting_structure": "a measured one from the Crystallography Open Database"}, "values": {"host_band_gap_eV": 6.79, "stable_charges": [4, 3, 2, 1, 0, -1, -3, -4], "transition_levels": [{"charges": "+4/+3", "above_valence_band_eV": 0.06, "below_conduction_band_eV": 6.73}, {"charges": "+3/+2", "above_valence_band_eV": 0.65, "below_conduction_band_eV": 6.13}, {"charges": "+2/+1", "above_valence_band_eV": 2.05, "below_conduction_band_eV": 4.73}, {"charges": "+1/0", "above_valence_band_eV": 2.13, "below_conduction_band_eV": 4.65}, {"charges": "0/-1", "above_valence_band_eV": 3.57, "below_conduction_band_eV": 3.21}, {"charges": "-1/-3", "above_valence_band_eV": 3.69, "below_conduction_band_eV": 3.09}, {"charges": "-3/-4", "above_valence_band_eV": 3.93, "below_conduction_band_eV": 2.85}]}, "ground_state": {"method": "r²SCAN", "program": "our DFT code", "energy_above_hull_meV_per_atom": 0, "magnetic_order": "none"}, "notes_on_the_results": {"notes": ["VASP then ran HSE06 on nine of the defect's structures and on the perfect cell, with the atoms held. Those are the states that were stable in r²SCAN or might become so, and the hybrid hasn't tested any other charge. The valence-band top is the perfect cell's highest level, moved by r²SCAN's step from its k-point to the true top, and the gap of 6.8 eV is HSE06's by our DFT code.", "As the Fermi level rises through the gap, the defect's charge goes from +4 to +3, then +2, then +1, then 0, then −1, then −3, then −4. (+4/+3) lies 0.06 eV above the valence-band top and 6.73 eV below the conduction-band bottom. (+3/+2) lies 0.65 eV above the valence-band top and 6.13 eV below the conduction-band bottom. (+2/+1) lies 2.05 eV above the valence-band top and 4.73 eV below the conduction-band bottom. (+1/0) lies 2.13 eV above the valence-band top and 4.65 eV below the conduction-band bottom. (0/−1) lies 3.57 eV above the valence-band top and 3.21 eV below the conduction-band bottom. (−1/−3) lies 3.69 eV above the valence-band top and 3.09 eV below the conduction-band bottom. It takes more than one electron at once (negative U), and there the charge −2 lies 0.16 eV higher. (−3/−4) lies 3.93 eV above the valence-band top and 2.85 eV below the conduction-band bottom.", "Counting from the valence-band top, the study from r²SCAN's energies, in the same gap, has (+4/+3) at 0.20 eV; (+3/+2) at 0.95 eV; (+2/+1) at 1.79 eV; (+1/0) at 2.23 eV; (0/−3) unsettled at 3.30 eV; (−3/−4) at 4.75 eV. That study's energy at a charge of −3 isn't plain r²SCAN's, whose self-interaction tends to spread a carrier. The trapped hole's energy is taken from its orbital, as calculated in the same structure without that carrier.", "At a charge of −4, its 4 nearest O (at first 1.76 Å away) move about 0.7 Å outwards. At a charge of −3, with one unpaired electron and 82% of the atoms' spin on one O, its 4 nearest O (at first 1.76 Å away) move by 0.2 to 0.7 Å outwards. At a charge of −1, with one unpaired electron and 97% of the atoms' spin on two O, one O atom nearby moves 1.1 Å, and then has 1 O at 1.33 Å, while 2 other O atoms move 0.8 to 0.9 Å away from the site. At a charge of 0, one O atom nearby moves 1.8 Å, into the empty site, and then has 2 O at 1.41 to 1.51 Å. At a charge of +1, with one unpaired electron and 71% of the atoms' spin on one O, one O atom nearby moves 2.0 Å, into the empty site, and then has 2 O at 1.41 to 1.49 Å.", "At a charge of +4, HSE06 leaves a force of 1.3 eV/Å, net of any in the perfect cell, on an atom, so that state might gain up to some tenths of an eV by relaxing. With self-interaction taken out, the study in r²SCAN traps a hole 4.75 eV from the valence-band top, at a charge of −3. Methods can differ by half an eV or more on such a carrier, even on one structure.", "At a charge of −2 or above, the vacancy's holes can bond the anions around it in many ways. So further starting structures brought those anions together, or moved one towards the empty site. The most promising new structures, if any, were also relaxed in r²SCAN, and count where it finds them clearly lower. A still lower one isn't ruled out. That near the valence-band top, and at so high a charge, (+4/+3) may not lie in the gap at all, given the error of the correction for the cell's size.", "The charge +1 is stable by only 0.04 eV, which is within this method's error, so it may not be stable at all. In the study in r²SCAN, the last hole at a charge of +4 and +3 is bound hardly more deeply, if at all, than one that traps itself in the perfect crystal, which gains 1.03 eV with its self-interaction avoided. So it may belong or pass to the host, and those charges may not be stable. HSE06 often makes so wide a gap too narrow, by a few tenths of an eV or, in the widest, by over 2 eV, so levels may lie further from one edge or both than is given, and one just inside the true gap may be missed."]}, "run_times": {"this_property": ["Our DFT code, r²SCAN single point (7 atoms, 5×5×5 k-mesh): 3 s on 4 vCPUs (AMD EPYC 9R45).", "Our DFT code, HSE06 single point with band energies (7 atoms, 75 k-points, bands at 3 k-points): 15 s on 16 vCPUs (AMD EPYC).", "Our DFT code, r²SCAN single point with band energies (7 atoms, 245 k-points, bands at 4 k-points): 6 s on 4 vCPUs (AMD EPYC).", "Our DFT code, r²SCAN DFPT Γ-point phonons, permittivity and Born charges with their ground state (7 atoms, 5×5×5 k-mesh, further k-points of its own for the field's response): 13 s on 4 vCPUs (AMD EPYC 9R45).", "pydefect, finite-size charge corrections, 80 runs: 2 to 3 s each on 4 vCPUs, summing to 3.0 min.", "Its runs, timed or not, include those on the perfect crystal, and the semilocal search for the defect's structures."]}}